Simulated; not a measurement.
{"series": "A molecule breaks one of a surface atom's bonds (the etchant: X₂; the proton's relay: none; the surface: Si(100)-(2×1), with one X on each dimer atom; the site: 1; the bond: to *Si (a back bond); the atom's end groups: X₃; the atom's bonds to the solid: 1; the earlier steps: 2 × X₂)", "what_changes": "the halogen X", "about": "These values are gathered from the members' own records, and the series may have further members that aren't given here. A pair of members is compared in the methods that have both. The methods disagree on it if two put it in opposite orders, each by more than any stated margin, and it's otherwise too close to tell if one is within that margin. Signs are counted likewise. A percentage is null where the mean size is within the margin. Agreement between methods doesn't show that they're right.", "quantities": [{"quantity": "the reaction energy, in eV", "methods_and_checks": ["Plane-wave PAW DFT on slabs in the DFT code, with no zero-point terms. A learned potential proposed the structures, r²SCAN+rVV10 converged them, and any other method is a single point on those. Where 17 saddles from the same search were set against experiments, mostly for small molecules on silicon and metals, r²SCAN+rVV10's energy from the gas was off by 0.38 eV on average (70% of their mean size), and too low in 16. Against seven measured activation energies of eliminations from silanes, halodisilanes and germanes in the gas, r²SCAN+rVV10 with zero-point terms was off by 0.18 eV on average (8%), and missed our mark on the changes between like reactions (0.28 eV off, or about 100% of their mean size). On those molecules ωB97M-V (7%) and CCSD(T) (5%) met our marks. The highest step of one atom's removal didn't predict the measured activation energies of eight whole etches of Si and SiO₂, and missed our mark. Three of those, all by halogens or their atoms, had a stage for which no path to a stable product was found, and the other five were off by 0.8 eV on average (about 80%). RPBE has no dispersion term, so can put a state that dispersion binds, as it does a large adsorbed molecule, far too high. The methods' agreement is therefore also counted without it."], "members": [{"member": "F", "note": "Its own record lists a doubt. A search for the etchant's first reaction there has a record of its own. Earlier steps left its group in a pit, and the value includes the relief of any strain there.", "r²SCAN+rVV10": -7.78, "HSE06-D3(BJ)": -7.65, "rev-vdW-DF2": -7.49, "RPBE": -7.89, "ωB97M-V": -7.82}, {"member": "Cl", "note": "Its own record lists a doubt. A search for the etchant's first reaction there has a record of its own. Earlier steps left its group in a pit, and the value includes the relief of any strain there. Its layer is crowded, and the value includes that strain or its relief.", "r²SCAN+rVV10": -4.52, "HSE06-D3(BJ)": -4.21, "rev-vdW-DF2": -4.13, "RPBE": -5.25, "ωB97M-V": -4.33}], "agreement": {"margin": 0.03, "all methods but RPBE": {"on_each_member's_sign": {"agree": 2, "disagree": 0}, "on_each_pair's_order": {"agree": 1, "disagree": 0}}, "all methods": {"on_each_member's_sign": {"agree": 2, "disagree": 0}, "on_each_pair's_order": {"agree": 1, "disagree": 0}}, "HSE06-D3(BJ) against r²SCAN+rVV10": {"on_each_member's_sign": {"agree": 2, "disagree": 0}, "on_each_pair's_order": {"agree": 1, "disagree": 0}, "mean_difference": 0.22, "mean_absolute_difference_as_percent_of_the_mean_size": 3.6, "mean_absolute_difference_in_changes_between_members_as_percent_of_their_mean_size": 5.5}, "rev-vdW-DF2 against r²SCAN+rVV10": {"on_each_member's_sign": {"agree": 2, "disagree": 0}, "on_each_pair's_order": {"agree": 1, "disagree": 0}, "mean_difference": 0.34, "mean_absolute_difference_as_percent_of_the_mean_size": 5.5, "mean_absolute_difference_in_changes_between_members_as_percent_of_their_mean_size": 3.1}, "ωB97M-V against r²SCAN+rVV10": {"on_each_member's_sign": {"agree": 2, "disagree": 0}, "on_each_pair's_order": {"agree": 1, "disagree": 0}, "mean_difference": 0.075, "mean_absolute_difference_as_percent_of_the_mean_size": 1.9, "mean_absolute_difference_in_changes_between_members_as_percent_of_their_mean_size": 7.1}, "RPBE against r²SCAN+rVV10": {"on_each_member's_sign": {"agree": 2, "disagree": 0}, "on_each_pair's_order": {"agree": 1, "disagree": 0}, "mean_difference": -0.42, "mean_absolute_difference_as_percent_of_the_mean_size": 6.8, "mean_absolute_difference_in_changes_between_members_as_percent_of_their_mean_size": 19.0}}}]}